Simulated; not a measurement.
{"defect": "Ga in place of Si", "place": "2.0 Å into the amorphous SiO₂ from interface 2, the N face, (000-1), of GaN under SiO₂", "stack": "SiO₂ on the polar faces of GaN", "series": ["Ga on the Si site of amorphous SiO₂ in a stack of SiO₂ on the polar faces of GaN, by its depth at interface 2, the N face, (000-1), of GaN under SiO₂"], "model": "The clean cell has 266 atoms and is 11.5 × 11.5 Å in the plane. It repeats 12 Å of GaN and 13 Å of amorphous SiO₂, with no vacuum. In the plane the GaN has r²SCAN's lattice constant (a = 3.184 Å). The film is one small, fully bonded network of about 2.3 g/cm³, which stands in for the glass. Interface 1 has 12 Ga–O bonds to the film. Interface 2 has seven N–Si and four N–Ga bonds to the film, with four Ga atoms in the film beside it. Both faces' bonding was chosen by counting electrons, to fill every bond and to offset the crystal's polarisation. The cell has one threefold Ga atom and three threefold O atoms. The cell is one of 48 networks that were annealed by switching bonds under a model of springs, with six H atoms on chosen sorts of site. The learned potential PET-MAD relaxed the lowest, and r²SCAN chose among eight for a low energy, a clean gap, a small field in the channel and a usual density. The cell was aged until 47 anneals and pushes with PET-MAD proposed nothing that r²SCAN put 0.01 eV lower. r²SCAN then relaxed its atoms and its period. A real interface has many local structures, and this is only one.", "method": "Plane-wave PAW DFT in our DFT code, with waves that fade out about a cutoff of 510 eV and end at 561, the one k-point (¼, ¼, ¼) and 0.01 eV of Gaussian smearing. The meta-GGA r²SCAN and the screened hybrid HSE06 each relaxed all the atoms, at a fixed lattice. The learned potential PET-MAD, which knows no charge, relaxed 50 starts near this site and proposed 17 forms. Rough neutral single points, and then the relaxed states' orbitals, suggested which charges could be stable with the Fermi level between about -1.0 and 4.8 eV on HSE06's scale below. No charge past ±4 was tried, nor past ±2 in a cell that differs from the clean one only by an O atom or an added H. r²SCAN relaxed the likeliest forms, and some that were built by rule, with the charge +1, 0 or −1. In each charge that it held, it also relaxed any new form among the lowest two that another learned potential found from those forms and 32 or more distortions. That search had two rounds, whose starts and forms are counted together, repeats included. The second had more and other distortions, and handed up to twice as many forms to r²SCAN. HSE06 relaxed the lowest of them and further starts, with the charge +1, 0 or −1. Each charge's lowest state was then solved again, in every functional, with a free spin and a search for lower electronic states. A charge counts only if it stays at the defect. Its periodic images are removed by this study's own solution of Komsa and Pasquarello's model, with a Gaussian charge and a fitted dipole between layers of calculated permittivity, lined up at the far atoms. As a check, HSE06 relaxed each state again in a cell of twice the area, without that search. A layer's band edges are calculated apart, in the same functional on a k-mesh, and lined up by the potential at its inner atoms. They are the bulk material's, and lack a thin layer's confinement, though a monolayer's are those of the lone sheet. A crystal's have r²SCAN's shift from spin–orbit coupling, which nothing else has, and a glass's lie in the tails of its bands. No energy has vibrations or temperature.", "known_errors": "Against 10 measured levels of dangling bonds at Si and SiC under SiO₂, HSE06 was 0.58 eV off on average (28% of the gap). That failed our check, as it did no better between like cases than predicting no change. On Si its +1/0 levels were on average 0.31 eV too low (28%), and its 0/−1 levels 0.13 eV too high (12%). On SiC those of a C adatom over a second-layer C, which may not be the measured centre, were 2.01 eV too high (62%). On the hollow site, which was tried afterwards, its +1/0 level was 0.43 eV too low (13%), and its 0/−1 level 0.92 eV too high (28%). Against 46 measured levels of main-group defects in bulk crystals, placed in the middle of such stacks' channels, HSE06 gave a value for 43, and was 0.13 eV off on average (7% of the gap). That missed our marks, but beat predicting no change between like cases. Against 24 measured levels of transition metals placed likewise, HSE06 was 0.18 eV off on average (13% of the gap). That passed our check. Against 9 measured levels in insulators, which are less surely assigned, HSE06 gave a value for 7, and was 0.54 eV off on average (8% of the insulator's calculated gap), mostly too low. That missed our marks, but beat predicting no change between like cases. Against 36 measured valence offsets at insulators, HSE06 was 0.73 eV off on average (36% of their size), mostly too low. That missed our marks, but beat predicting no change between like cases. HSE06's isotropic hyperfine couplings were a median of 22% from 9 measured ones. That missed our marks, but beat predicting no change between like cases. This stack's HSE06 barrier for holes from GaN into amorphous SiO₂, at its (0001) face, is 1.16 eV (53%) under the median of 4 laboratories' measurements, which span 1.4 eV. This stack's HSE06 barrier for holes from GaN into amorphous SiO₂, at its (000-1) face, is 1.60 eV (60%) under the median of 2 laboratories' measurements, which span 1.1 eV. This stack's HSE06 barrier for electrons from GaN into amorphous SiO₂, at its (0001) face, is 0.31 eV (11%) over one laboratory's measurement. This stack's HSE06 barrier for electrons from GaN into amorphous SiO₂, at its (000-1) face, is 1.10 eV (52%) over one laboratory's measurement. A 4×4 k-mesh moved r²SCAN's formation energies of seven defects by up to 0.03 eV (about 1%) in a stack on Si that is 12 Å wide, and a Si vacancy's by 0.18 eV (about 5%) in one of 11 Å. The search for forms had one round unless the method says two, and it can miss a lower one, above all in a glass. After one round, a harder search put some charge over 0.1 eV lower in r²SCAN in 18 of 70 random defects, by 0.55 eV on average (19% of those formation energies) and up to 1.3. After two, a third round did so in 8 of 50 others, by 0.47 eV on average (23% of those formation energies) and up to 1.0. A state with fewer than two unpaired electrons had our DFT code's light search for lower electronic states, and its standard one lowered none of 180 such states. In 139 defects, VASP's r²SCAN levels on the same structures differed by 0.02 eV on average (0.8% of the first layer's HSE06 gap).", "notes": ["In HSE06's charge +1 the stack's own anions have bonded to each other (N3–O164), which takes two holes. A level that makes such a bond may be the stack's own, and the search reaches it beside only some defects.", "The defect may have further levels in its own layer's wider gap, since a charge whose orbital lies in the bands of GaN can't be kept on it here."], "conventions": "Edges, levels and orbitals count from each functional's own valence edge of GaN, where that layer comes nearest to the defect. A formation energy has the Fermi level there, and exchanges atoms with α-Ga and Si. A solid element has its r²SCAN structure, a dense k-mesh, and no spin unless it's Cr, Mn, Fe, Co or Ni. A hybrid's energy for a metal is a doubtful zero, as the program often warned there of an unstable state, and its search lowered Co and Ni by 0.1 to 0.3 eV an atom. Atoms keep their numbers in the clean stack. The near atoms' places count from the defect's centre, with z across the layers. Each is at its periodic image nearest that, so a bond may cross the cell's edge. An IAO charge is an atom's charge in our DFT code's intrinsic atomic orbitals. A distortion includes any shift of whole layers against each other, which so small a cell can exaggerate.", "the_site_in_the_clean_stack_in_HSE06": {"atoms": [{"atom": "Si179", "bonds_angstrom": ["O 1.593", "O 1.634", "O 1.638", "N 1.903"], "bond_angles_degrees": [97.7, 98.4, 106.1, 109.3, 112.3, 130.1], "iao_charge": 1.71}]}, "band_edges_eV": {"HSE06": {"GaN": {"valence": 0.0, "conduction": 3.21}, "amorphous SiO₂": {"valence": -1.04, "conduction": 6.43}}, "HISS": {"GaN": {"valence": 0.0, "conduction": 4.06}, "amorphous SiO₂": {"valence": -1.29, "conduction": 7.25}}, "TASK": {"GaN": {"valence": 0.0, "conduction": 3.11}, "amorphous SiO₂": {"valence": -0.88, "conduction": 7.62}}, "r²SCAN": {"GaN": {"valence": 0.0, "conduction": 2.36}, "amorphous SiO₂": {"valence": -0.76, "conduction": 5.61}}, "G₀W₀ from HSE06, in the bulk crystal, on HSE06's scale, with no like correction to the defect's levels": {"known_error": "G₀W₀'s edges aren't shown to be better than the hybrids'. It has no vertex terms or vibrations, its gap of Si is 1.41 eV, or 26% over the 1.12 measured at room temperature, and a start from r²SCAN made seven crystals' gaps 6 to 15% narrower.", "GaN": {"valence": -0.8, "conduction": 3.11}}}, "lowest held charges as the Fermi level rises through the gap of GaN": {"HSE06": ["+1", "0", "−1"], "HISS": ["+1", "0", "−1"], "TASK": ["0", "−1"], "r²SCAN": ["0", "−1"]}, "charge_transition_levels": [{"charges": "+1/0", "eV": {"HSE06": 0.44, "HISS": 0.46, "TASK": -0.43, "r²SCAN": -0.37}, "against GaN": {"in the gap": ["HSE06", "HISS"], "under the valence edge": ["TASK", "r²SCAN"]}, "in_HSE06": {"both_charges_can_be_the_lowest": true, "mass_weighted_distortion_angstrom_root_u": 14.4, "note": "The two charges differ in their bonds, so the distortion and any relaxation energy include that rebonding, which may have a barrier.", "from the edges of GaN, eV": {"over_valence": 0.44, "under_conduction": 2.77}, "from the edges of amorphous SiO₂, eV": {"over_valence": 1.48, "under_conduction": 5.99}, "eV in a cell of twice the area": 0.52}}, {"charges": "0/−1", "eV": {"HSE06": 1.14, "HISS": 1.62, "TASK": 0.77, "r²SCAN": 0.62}, "against GaN": {"in the gap": ["HSE06", "HISS", "TASK", "r²SCAN"]}, "in_HSE06": {"both_charges_can_be_the_lowest": true, "mass_weighted_distortion_angstrom_root_u": 9.0, "note": "The two charges differ in their bonds, so the distortion and any relaxation energy include that rebonding, which may have a barrier.", "from the edges of GaN, eV": {"over_valence": 1.14, "under_conduction": 2.07}, "from the edges of amorphous SiO₂, eV": {"over_valence": 2.18, "under_conduction": 5.29}, "at the fixed atoms of charge 0": {"vertical_level_eV": 2.18, "relaxation_energy_eV": 1.05}, "at the fixed atoms of charge −1": {"vertical_level_eV": 0.09, "relaxation_energy_eV": 1.05}, "eV in a cell of twice the area": 1.17}}], "U = E(q+1) + E(q−1) − 2E(q), in eV, by q": {"0": {"HSE06": 0.7, "HISS": 1.16, "TASK": 1.2, "r²SCAN": 0.99}}, "charge_states": [{"charge": "+1", "formation_energy_eV": {"HSE06": 3.71, "HISS": 3.66, "r²SCAN": 4.42}, "in_HSE06": {"net_spin_moment_mu_B": 0, "atoms": [{"atom": "Ga267", "bonds_angstrom": {"O249": 1.781, "O216": 1.812, "N6": 2.053, "O160": 2.059, "O246": 2.19}, "iao_charge": 1.13}, {"atom": "N3", "bonds_angstrom": {"O164": 1.477, "Ga29": 1.943, "Ga21": 1.972, "Ga28": 1.999}, "bond_angles_degrees": [87.8, 106.0, 108.8, 112.9, 114.9, 124.4], "iao_charge": -0.49, "iao_charge_in_the_clean_stack": -0.89}, {"atom": "Ga161", "bonds_angstrom": {"O163": 1.728, "O162": 1.749, "O164": 1.806}, "bond_angles_degrees": [107.9, 119.7, 120.7], "iao_charge": 1.28, "iao_charge_in_the_clean_stack": 1.14}], "new_bonds_angstrom": {"N3–O164": 1.48, "N6–Ga267": 2.05, "O160–Ga267": 2.06, "O216–Ga267": 1.81, "O246–Ga267": 2.19, "O249–Ga267": 1.78}, "broken_bonds_angstrom": {"N3–Ga161": 2.67}, "largest_move_of_a_host_atom_angstrom": {"within 5 Å": 1.5, "beyond": 0.55}, "included_correction_for_periodic_images_eV": 0.14, "near_atoms_angstrom": {"Ga267": [0.62, 0.4, 0.56], "O249": [0.55, 0.0, -1.17], "O216": [-0.35, 1.92, 0.54], "O246": [1.7, -1.5, 0.66], "N6": [0.32, 0.09, 2.57], "Si183": [0.12, 0.79, -2.49], "O160": [2.67, 0.63, 0.49], "O164": [-2.14, -1.62, 1.37], "O212": [-1.13, 1.78, -2.18], "O162": [-0.19, -3.35, 0.15], "Si209": [1.2, -3.04, 0.88], "Si206": [3.16, -0.83, 0.99], "O210": [-0.44, -0.38, -3.44], "Ga161": [-1.89, -2.96, 0.19], "H174": [-2.92, 0.94, 1.8], "Si205": [-0.6, 3.4, 1.02], "Ga21": [-0.15, -1.65, 3.29], "Ga157": [2.98, 2.44, 0.75], "N3": [-1.97, -2.15, 2.73], "Ga29": [-3.37, -0.93, 3.3], "O163": [-3.06, -4.23, 0.04], "Ga28": [-2.46, -4.01, 3.29]}}, "change of HSE06's formation energy in a cell of twice the area, eV": -0.09, "higher_forms_without_the_electronic_search": {"r²SCAN": [{"eV_higher": 0.21, "net_spin_moment_mu_B": 0, "new_bonds_angstrom": {"O164–Ga267": 1.8, "O216–Ga267": 1.83, "O246–Ga267": 2.1, "O249–Ga267": 1.77}}]}}, {"charge": "0", "formation_energy_eV": {"HSE06": 4.15, "HISS": 4.12, "r²SCAN": 4.05}, "in_HSE06": {"net_spin_moment_mu_B": 1, "atoms": [{"atom": "Ga267", "bonds_angstrom": {"O249": 1.763, "O164": 1.771, "O216": 1.827, "O246": 2.165}, "bond_angles_degrees": [89.0, 104.9, 108.0, 109.3, 114.4, 129.5], "iao_charge": 1.18}, {"atom": "N6", "bonds_angstrom": {"Ga22": 1.91, "Ga24": 1.922, "Ga21": 1.924}, "bond_angles_degrees": [114.6, 116.3, 120.6], "iao_charge": -0.58, "iao_charge_in_the_clean_stack": -0.87}], "new_bonds_angstrom": {"O164–Ga267": 1.77, "O216–Ga267": 1.83, "O246–Ga267": 2.16, "O249–Ga267": 1.76}, "largest_move_of_a_host_atom_angstrom": {"within 5 Å": 0.98, "beyond": 0.45}, "hirshfeld_spins": {"N6": 0.73}, "hyperfine_couplings_MHz": [{"atom": "N6", "isotope": "N-14", "isotropic": 34.9, "principal_values": [-4.4, -4.4, 113.4]}, {"atom": "Ga21", "isotope": "Ga-69", "isotropic": -104.2, "principal_values": [-105.5, -105.1, -101.9]}, {"atom": "O216", "isotope": "O-17", "isotropic": -12.6, "principal_values": [-23.5, -7.3, -7.1]}, {"atom": "Ga267", "isotope": "Ga-69", "isotropic": -14.4, "principal_values": [-14.9, -14.3, -14.0]}], "localised_orbitals": [{"eV": 2.04, "spin": "down", "filling": 0.0, "share_on_the_near_atoms": 0.75, "largest_shares": {"N6": 0.67}}], "included_correction_for_periodic_images_eV": 0.0, "near_atoms_angstrom": {"Ga267": [0.0, 0.0, 0.0], "O249": [0.92, 0.11, -1.5], "O164": [-1.56, -0.79, 0.31], "O216": [0.01, 1.65, 0.79], "O246": [1.48, -1.37, 0.77], "Si183": [0.25, 0.87, -2.71], "O212": [-0.95, 1.86, -2.19], "O160": [2.96, 0.55, 0.29], "N6": [0.23, -0.01, 3.06], "Ga161": [-1.85, -2.5, 0.75], "Si206": [3.07, -0.84, 0.97], "Si205": [-0.53, 3.14, 1.05], "Si209": [1.13, -3.0, 0.99], "O162": [-0.29, -3.41, 0.44], "H174": [-2.89, 0.85, 1.79], "O210": [-0.49, -0.27, -3.58], "Ga157": [2.86, 2.29, 0.67], "Ga22": [-1.11, 1.32, 3.38], "Ga21": [-0.27, -1.83, 3.41], "Ga24": [2.04, 0.58, 3.38]}}, "change of HSE06's formation energy in a cell of twice the area, eV": -0.01, "higher_forms_without_the_electronic_search": {"r²SCAN": [{"eV_higher": 0.22, "net_spin_moment_mu_B": 1, "new_bonds_angstrom": {"N6–Ga267": 2.06, "O164–Ga267": 1.83, "O216–Ga267": 1.83, "O246–Ga267": 2.16, "O249–Ga267": 1.95}}]}}, {"charge": "−1", "formation_energy_eV": {"HSE06": 5.29, "HISS": 5.74, "r²SCAN": 4.68}, "in_HSE06": {"net_spin_moment_mu_B": 0, "atoms": [{"atom": "Ga267", "bonds_angstrom": {"O164": 1.797, "O249": 1.82, "O216": 1.834, "N6": 2.16}, "bond_angles_degrees": [91.4, 96.5, 104.0, 104.7, 115.1, 135.8], "iao_charge": 1.1}], "new_bonds_angstrom": {"N6–Ga267": 2.16, "O164–Ga267": 1.8, "O216–Ga267": 1.83, "O249–Ga267": 1.82}, "largest_move_of_a_host_atom_angstrom": {"within 5 Å": 0.35, "beyond": 0.18}, "included_correction_for_periodic_images_eV": 0.15, "near_atoms_angstrom": {"Ga267": [-0.2, 0.13, 0.49], "O249": [0.79, 0.39, -1.01], "O164": [-1.7, -0.84, 0.26], "O216": [-0.81, 1.86, 0.64], "O246": [1.63, -1.5, 0.69], "Si183": [0.26, 0.92, -2.4], "N6": [0.19, 0.04, 2.61], "O212": [-0.95, 1.99, -2.21], "O160": [3.09, 0.54, 0.31], "O210": [-0.39, -0.34, -3.2], "Ga161": [-1.87, -2.54, 0.75], "Si206": [3.1, -0.87, 0.96], "Si209": [1.15, -3.04, 0.96], "O162": [-0.29, -3.41, 0.44], "H174": [-2.92, 0.89, 1.79], "Si205": [-0.71, 3.36, 1.08], "Ga157": [2.94, 2.28, 0.64]}}, "change of HSE06's formation energy in a cell of twice the area, eV": 0.02, "higher_forms_without_the_electronic_search": {"r²SCAN": [{"eV_higher": 0.3, "net_spin_moment_mu_B": 0, "new_bonds_angstrom": {"N6–Ga267": 2.1, "O164–H174": 0.98, "O164–Ga267": 1.98, "O216–Ga267": 1.82, "O246–Ga267": 2.17, "O249–Ga267": 1.81}, "broken_bonds_angstrom": {"N15–H174": 2.38}}, {"eV_higher": 1.13, "net_spin_moment_mu_B": 0, "new_bonds_angstrom": {"N6–Ga267": 2.11, "O164–Ga267": 1.8, "O166–H174": 0.99, "O216–Ga267": 1.85, "O249–Ga267": 1.83}, "broken_bonds_angstrom": {"N15–H174": 2.28}}, {"eV_higher": 2.52, "net_spin_moment_mu_B": 0, "new_bonds_angstrom": {"N6–Ga267": 2.02, "O160–Ga267": 2.04, "O164–Si183": 1.67, "Si193–O236": 1.87, "O216–Ga267": 1.81, "O246–Ga267": 2.19, "O249–Ga267": 1.77}, "broken_bonds_angstrom": {"Si183–O236": 3.32}}]}}], "to_add_to_HSE06's_formation_energies_eV": {"with Si from amorphous SiO₂ that is in equilibrium with the element O": -8.58}, "agreement_of_the_functionals": {"formation_energies_of_one_sign": "3 of 3"}, "run_times": ["r²SCAN relaxation in our DFT code, 10 runs (266 atoms): 59 to 799 s each on 16 vCPUs (AMD EPYC, Intel Xeon).", "search of the defect's forms with the learned potential PET-MAD, 2 runs (266 atoms): 292 to 325 s each on 16 vCPUs (AMD EPYC).", "r²SCAN single point with a search for lower states in our DFT code (266 atoms): 203 s on 16 vCPUs (AMD EPYC).", "r²SCAN rough single points on the proposed forms in our DFT code, 3 runs (266 atoms): 62 to 277 s each on 16 vCPUs (AMD EPYC, AMD EPYC 9755, Intel Xeon).", "relaxations with a learned potential, and not DFT, 6 runs (266 atoms): 6 to 12 s each on one shared H100.", "r²SCAN single point with a search for lower states in our DFT code, 3 runs (266 atoms): 13 to 19 s each on one H100.", "r²SCAN relaxation in our DFT code, 10 runs (266 atoms): 13 to 28 s each on one H100.", "HSE06 relaxation in our DFT code (266 atoms): 371 s on 16 vCPUs (AMD EPYC).", "HSE06 single point with a search for lower states in our DFT code (266 atoms): 41 s on one H200.", "HSE06 relaxation in our DFT code, 6 runs (266 to 532 atoms): 17 to 88 s each on one H100.", "HSE06 single point with a search for lower states in our DFT code, 5 runs (266 atoms): 40 to 101 s each on one H100.", "HISS single point with a search for lower states in our DFT code, 3 runs (266 atoms): 57 to 58 s each on one H100.", "HISS single point with a search for lower states in our DFT code (266 atoms): 93 s on one H200.", "TASK single point with a search for lower states in our DFT code, 3 runs (266 atoms): 13 to 17 s each on one H100.", "TASK single point with a search for lower states in our DFT code (266 atoms): 142 s on 16 vCPUs (AMD EPYC).", "HSE06 relaxation in our DFT code (532 atoms): 36 s on one H200."]}